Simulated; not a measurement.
{"material": "amorphous Al₀.₅Zr₀.₅O₁.₅N₀.₁₇ on GaN", "family": "amorphous insulators on GaN and silicon carbide", "design": {"channel": "GaN", "host": "Zr", "guest": "Al", "share": 0.5, "nitrogen": 0.1}, "what": "band alignment of amorphous Al₀.₅Zr₀.₅O₁.₅N₀.₁₇ on GaN(0001)", "method": "The line-up is the mean of 10 stacks in r²SCAN, and the insulator's edges are the median of 6 vibrating cells in dielectric-dependent PBE0. All were quenched with the learned potential PET-MAD. The channel's edges are HSE06's, with spin–orbit coupling. The code is our DFT code, but for the channel's lattice and spin–orbit shift and the permittivity, which are VASP's. The interfaces are abrupt, with no interlayer. A stack has a gap if r²SCAN gives it over 0.3 eV at its one k-point. The others are averaged in, and the barriers are unsound if they are the majority. The optical permittivity is from r²SCAN in VASP.", "check_against_measurements": {"summary": "Barriers for holes were compared with 18 photoemission values from three groups, mostly of simple oxides on GaN. A change of insulator within one group's values was 0.63 eV off, against 1.03 eV for predicting no change, but among the metal oxides alone it was hardly better than predicting no change. Barriers for electrons failed the same check (1.6 eV off, no better than no change), and oxynitrides, the interface's own dipole and the other properties are unchecked.", "properties": {"barrier for holes": {"bar": "missed, with an error in a change of 0.63 eV, where 0.5 was allowed and predicting no change gives 1.03", "least_change_taken_as_resolved": "0.65 eV"}}, "failed": {"barrier for electrons": "an error in a change of 1.63 eV, against a bar of 0.50 and 1.60 for predicting no change"}}, "known_limit": "Against 12 measured cases on GaN and SiC, ten of this method's conduction edges were within about 0.8 eV, as often high as low. MgO's was about 3 eV too low, and that of an oxide of Al and Ti 1.5 eV too high. So a change in the barrier for electrons between insulators was no better than predicting none.", "caveats": ["By our own rule, a cell is partly crystallised if its cations' strongest Bragg peak is over half a perfect crystal's. Glassy ones have 0.15 to 0.4 of it, and some lie between.", "The hybrid's gaps of these glasses can miss those of real films by about 2 eV either way. Silica's is 9.9 eV against a measured 8.9 (Afanas'ev and Stesmans, 2000), and MgO's barriers on GaN are 2.3 eV for holes and 0.1 for electrons, against a measured 1.2 and 2.8 (Supardan and colleagues, 2019)."], "against_photoemission": "This very pair wasn't compared. In the check's Al₂O₃ on GaN, the insulator's conduction edge over the channel's valence edge is 0.13 eV above the median of 3 series of measurements (whose values span 0.8 eV), and the barrier for holes is within 0.1 eV of the median of 2 series of measurements (whose values span 0.8 eV). In the check's Al₀.₆₄Ti₀.₃₆O₁.₆₈ on GaN, the insulator's conduction edge over the channel's valence edge is 1.55 eV above one group's measured value, and the barrier for holes is 0.66 eV above one group's measured value. In the check's ZrO₂ on GaN, the insulator's conduction edge over the channel's valence edge is 0.32 eV below one group's measured value, and the barrier for holes is 0.75 eV above one group's measured value. Nitrogen moves the valence edge, and this design may miss by another amount.", "percent_of_stacks_with_a_gap": 100.0, "channel_gap_ev": 3.154, "values": {"electron_barrier_ev": 1.682, "hole_barrier_ev": 0.527, "insulator_gap_ev": 5.363, "density_g_cm3": 4.317, "optical_permittivity": 3.955}, "standard_errors_of_sampling": {"electron_barrier_ev": 0.141, "hole_barrier_ev": 0.12, "insulator_gap_ev": 0.128, "density_g_cm3": 0.069, "optical_permittivity": 0.071}, "partly_crystallised_but_counted_with_the_rest": {"stacks": "0 of 10", "cells_of_the_glass": "0 of 6"}, "definitions": "The barrier for holes is the channel's valence edge less the insulator's, and that for electrons is the insulator's conduction edge less the channel's. By our own rule, the glass's valence edge passes over one filled level for every 20 anions, which in oxides usually puts it 0.2 to 0.7 eV under the highest, and with nitrogen can put it further. Its conduction edge passes over up to as many empty levels that are spread over fewer than ten atoms.", "run_times": ["r²SCAN and HSE06 on the channel's crystal in our DFT code (4 atoms): 11 s on 16 vCPUs (Intel Xeon).", "melt, quench and vibrations of the glass with PET-MAD, 6 runs (112 atoms): 887 to 1,583 s each on 4 vCPUs (AMD EPYC, Intel Xeon).", "r²SCAN relaxation of the glass in our DFT code, 6 runs (112 atoms): 114 to 957 s each on 16 vCPUs (AMD EPYC).", "levels of the glass in our DFT code, once with HSE06 and twice with dielectric-dependent PBE0, 6 runs (112 atoms): 192 to 459 s each on 16 vCPUs (AMD EPYC, Intel Xeon).", "melt and quench of the insulator on the channel with PET-MAD, 10 runs (294 atoms): 659 to 1,315 s each on 16 vCPUs (AMD EPYC, Intel Xeon).", "r²SCAN relaxation of the stack in our DFT code, 10 runs (384 atoms): 292 to 704 s each on 16 vCPUs (AMD EPYC)."]}